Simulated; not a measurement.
{"series": "Guests making the same hops into vacancies of amorphous Ta₄N₅, in which only the guest changes", "guest": "Ir", "host": "amorphous Ta₄N₅", "what": "One Ir atom on a site of Ta, hopping into a vacancy of that site's element beside it. A real glass needn't diffuse by vacancies, which can close up, above all when it's warm.", "method": "Plane-wave PAW DFT in our DFT code, in neutral cells at the host's own lattice, with a Gaussian smearing of 0.1 eV and no vibrational terms. r²SCAN relaxed the atoms to about 0.025 eV/Å, and ran climbing-image elastic bands to 0.06, at the one k-point (¼, ¼, ¼) and without the program's default test that a top has only one unstable direction. Its energies are single points with a search for lower electronic states, on a shifted 2×2×2 mesh, with a smooth cutoff centred on 570 eV, and are extrapolated to no smearing. PBEsol and RPBE have the same structures, scaled to the host's volume in that functional, with no relaxation or search of their own, so a very low barrier can come out negative. They start from r²SCAN's state, or for a foreign guest from V to Ni afresh, with a moment on it.", "search": "The learned potential PET-MAD-S 1.6 tried 24 random vacancies, each with up to three of its nearest like atoms. 24 stayed open at both ends of a hop with a barrier, and each took its easiest such hop. r²SCAN ran 12 of them for the host's own atom, and these are among those that it confirmed. So they aren't a fair sample of all its sites, and probably favour that atom over a guest. A guest starts from that atom's band. The potential also relaxed three bowed paths for it, and r²SCAN ran the lowest that went another way, if that was about as low. Other neighbours' hops, and the vacancy's way back round the guest, weren't tried.", "definitions": "The substitution energy is that of exchanging a host atom for the guest, with both elements as reservoirs. It and the binding count from any lower state to which the host relaxed once its atom was put back (host_settled_by_eV). A vacancy's formation energy is against its own element too. The binding is positive where the guest makes the vacancy cheaper to form. The barrier is the path's top over its start. The activation over the host's own atom is the guest's barrier, less that atom's on the same hop and less the binding. An element's reference is its crystal, relaxed in each functional: face-centred cubic Ir; body-centred cubic Ta. A rate is (kT/h) exp(−barrier/kT), with that prefactor assumed, for a guest that is already at the start. It ignores the hop back, and so is no rate of diffusion. Neighbours lie within 0.45 Å of the sum of the two covalent radii. Charges and volumes are Bader's, and are null where the program warned of unstable basins at or beside the guest, and for Be, whose charges proved erratic. Moments are Hirshfeld's, and in a host that is otherwise no magnet a small one on the cell alone may be an artefact. atoms_near lists those within 3.6 Å of the guest, by their x, y and z from it in Å. band is at the one k-point, and gives each image's distance of the guest from its start in Å, and its energy in eV. Of the other bands, an unfinished one was usually stopped as too high, so its top is no saddle, and one to no well ends under 0.05 eV below its top. band's_warnings are the program's own codes. estimated_change_at_a_relaxed_volume_eV comes from the pressures and the bulk modulus, and isn't included in any value.", "lab_check": "This sort of host hasn't been checked. In metallic glasses, changes between guests in the main method's mean activation over the host's own atom missed those in measured activation energies of diffusion by 105% of their size.", "known_errors": "Sites differ, and one guest's barriers in one host scatter by a median 60% of their mean. A missed path leaves a barrier too high. Twice as many bowed paths from another seed moved 48 barriers by a mean of 0.000 eV (0.0% of their mean size). Going from the one k-point to the mesh moved 1309 barriers of voids and vacancies by a mean of 0.05 eV (5% of their mean size), and a 3×3×3 mesh then moved 16 voids' barriers by a mean of 0.02 eV (1% of their mean size). VASP's r²SCAN, on the same structures, differed from 23 barriers by a mean of 0.005 eV (0.5% of their mean size). The test of a top's order left 13 voids' barriers unchanged, 12 of them in metallic glasses. Three more, in trial cells of nitrides, gave no comparison, as the repeat found a lower start. No larger cell was tried.", "the_host": {"cells": "3 periodic cells with no surface, chosen from four or five for a low energy and no strong Bragg peak, though so small a cell can be partly ordered or demixed. Learned potentials quenched them from the melt (NEP89, under 1 GPa, at about 600 K/ps), with springs to keep hot anions from pairing. The learned PET-MAD-S 1.6 annealed each briefly and kept whichever of 330 or more local disturbances, swaps of unlike atoms among them, lowered it, and r²SCAN relaxed it to about zero stress. Such a glass can still settle further, and a deposited film can be more porous, less pure or crystalline.", "atoms_in_a_cell": {"N": 65, "Ta": 52}, "in_r²SCAN_without_spin": {"density_g_cm3": 12.26, "one_cell's_rough_bulk_modulus_GPa": 240, "states_at_the_Fermi_level_per_eV_and_atom": 0.22, "mean_Bader_charges_e": {"N": -1.66, "Ta": 2.08}}}, "over_the_hops": {"on_Ta_sites": {"substitution_energy_eV": {"count": 4, "mean": {"r²SCAN": 2.3, "PBEsol": 2.62, "RPBE": 2.21}, "r²SCAN's_range": [1.77, 3.05], "r²SCAN's_standard_error": 0.32, "methods'_agreement_beyond_0.05_eV": {"on_each_member's_sign": {"agree": 4, "disagree": 0}, "on_each_pair's_order": {"agree": 5, "disagree": 0, "too_close_to_tell": 1}}}, "binding_to_the_vacancy_eV": {"count": 2, "mean": {"PBEsol": -0.67, "RPBE": -0.6}, "r²SCAN's_range": [-1.17], "r²SCAN's_standard_error": 0.48, "methods'_agreement_beyond_0.05_eV": {"on_each_member's_sign": {"agree": 2, "disagree": 0}, "on_each_pair's_order": {"agree": 1, "disagree": 0}}}, "barrier_eV": {"count": 4, "mean": {"PBEsol": 1.05, "RPBE": 1.08}, "r²SCAN's_range": [0.75, 1.62], "methods'_agreement_beyond_0.05_eV": {"on_each_member's_sign": {"agree": 4, "disagree": 0}, "on_each_pair's_order": {"agree": 4, "disagree": 0, "too_close_to_tell": 2}}}, "activation_over_the_host's_own_atom_eV": {"count": 2, "mean": {"r²SCAN": 0.91, "PBEsol": 0.62, "RPBE": 0.68}, "r²SCAN's_range": [0.75], "r²SCAN's_standard_error": 0.16, "methods'_agreement_beyond_0.05_eV": {"on_each_member's_sign": {"agree": 2, "disagree": 0}, "on_each_pair's_order": {"agree": 1, "disagree": 0}}}}}, "hops": [{"hop": 1, "cell": 1, "between_sites_of": "Ta", "barrier_eV": {"r²SCAN": 0.92, "PBEsol": 0.8, "RPBE": 0.82}, "end_over_start_eV": {"r²SCAN": 0.59, "PBEsol": 0.58, "RPBE": 0.63}, "substitution_energy_eV": {"r²SCAN": 2.61, "PBEsol": 2.97, "RPBE": 2.59}, "binding_to_the_vacancy_eV": {"r²SCAN": -1.17, "PBEsol": -0.99, "RPBE": -0.9}, "activation_over_the_host's_own_atom_eV": {"r²SCAN": 0.75, "PBEsol": 0.29, "RPBE": 0.37}, "barrier_of_the_host's_own_atom_eV": {"r²SCAN": 1.34, "PBEsol": 1.49, "RPBE": 1.34}, "vacancy's_formation_energy_with_no_guest_eV": {"PBEsol": 1.95, "RPBE": 0.97}, "log10_of_the_hop's_rate_per_s": {"100 °C": {"r²SCAN": 0.4, "PBEsol": 2.1, "RPBE": 1.8, "spread": 1.7}, "400 °C": {"r²SCAN": 6.2, "PBEsol": 7.2, "RPBE": 7.0, "spread": 1.0}}, "in_r²SCAN": {"with_no_vacancy": {"distance_from_the_site_Å": 0.8, "neighbours": {"N": {"count": 4, "shortest_Å": 2.05, "mean_Å": 2.09}, "Ta": {"count": 6, "shortest_Å": 2.71, "mean_Å": 2.92}}, "charge_e": 0.36, "volume_Å³": 16.8, "moment_μB": 0.0}, "at_the_start": {"neighbours": {"N": {"count": 4, "shortest_Å": 2.07, "mean_Å": 2.09}, "Ta": {"count": 5, "shortest_Å": 2.7, "mean_Å": 2.87}}, "charge_e": 0.46, "volume_Å³": 17.2, "moment_μB": 0.0, "atoms_near": "N -1.08 -1.17 1.33; N 0.86 1.35 -1.32; N -0.54 1.54 1.31; N 0.95 -1.47 -1.23; Ta 1.32 2.24 0.71; Ta -0.05 0.11 2.72; Ta -0.36 -2.74 0.15; N -2.16 1.36 -1.15; Ta 2.63 0.05 -1.00; N -1.85 -2.17 -1.14; Ta -0.77 2.81 -1.67; N 1.32 -1.36 2.85; N 3.25 1.28 0.63; N -1.03 -0.42 -3.42"}, "at_the_top": {"neighbours": {"N": {"count": 4, "shortest_Å": 2.01, "mean_Å": 2.13}, "Ta": {"count": 4, "shortest_Å": 2.82, "mean_Å": 2.91}}, "charge_e": 0.63, "volume_Å³": 17.5, "moment_μB": 0.0, "atoms_near": "N -0.27 -1.41 1.41; N 0.14 1.40 1.44; N -1.31 1.14 -1.09; N 1.62 1.15 -1.40; N -1.04 -2.14 -1.11; Ta 1.94 1.96 0.57; Ta 0.80 -0.09 2.73; Ta 0.47 -2.82 0.11; N 1.86 -1.79 -1.27; Ta 0.07 2.62 -1.73; N -0.19 -0.61 -3.44"}, "moving_most_across_the_top": "the guest", "at_the_end": {"neighbours": {"N": {"count": 5, "shortest_Å": 2.11, "mean_Å": 2.18}, "Ta": {"count": 5, "shortest_Å": 2.53, "mean_Å": 2.94}}, "charge_e": 0.55, "volume_Å³": 16.0, "moment_μB": 0.0}, "jump_Å": 2.68, "neighbours_left_behind": 7, "other_atoms_that_moved_over_1_Å": [], "band": [[0.0, 0.0], [0.3, 0.35], [0.8, 0.89], [1.5, 0.1], [1.6, -0.01], [1.7, 0.52], [2.2, 0.68], [2.7, 0.66]], "band's_warnings": ["neb_end_point"], "moved_with_spin": false, "rise_in_the_cell's_pressure_from_start_to_top_GPa": 0.05, "estimated_change_at_a_relaxed_volume_eV": {"barrier": 0.0}}}, {"hop": 2, "cell": 1, "between_sites_of": "Ta", "no_binding": "The guest's places with and without the vacancy are 1.3 Å apart, so the difference between two sites might count as binding.", "barrier_eV": {"r²SCAN": 1.62, "PBEsol": 1.33, "RPBE": 1.45}, "end_over_start_eV": {"r²SCAN": 0.65, "PBEsol": 0.33, "RPBE": 0.63}, "substitution_energy_eV": {"PBEsol": 2.25, "RPBE": 1.72}, "barrier_of_the_host's_own_atom_eV": {"r²SCAN": 0.24, "PBEsol": 0.23, "RPBE": 0.36}, "vacancy's_formation_energy_with_no_guest_eV": {"r²SCAN": 3.36, "PBEsol": 3.97, "RPBE": 2.84}, "log10_of_the_hop's_rate_per_s": {"100 °C": {"r²SCAN": -9.0, "PBEsol": -5.0, "RPBE": -6.7, "spread": 4.0}, "400 °C": {"r²SCAN": 1.0, "PBEsol": 3.2, "RPBE": 2.3, "spread": 2.2}}, "host_settled_by_eV": {"r²SCAN": 0.04}, "in_r²SCAN": {"with_no_vacancy": {"distance_from_the_site_Å": 0.8, "neighbours": {"N": {"count": 3, "shortest_Å": 2.06, "mean_Å": 2.24}, "Ta": {"count": 8, "shortest_Å": 2.48, "mean_Å": 2.99}}, "charge_e": -0.67, "volume_Å³": 19.8, "moment_μB": 0.0}, "at_the_start": {"neighbours": {"N": {"count": 3, "shortest_Å": 2.05, "mean_Å": 2.14}, "Ta": {"count": 5, "shortest_Å": 2.53, "mean_Å": 3.05}}, "charge_e": -0.03, "volume_Å³": 21.1, "moment_μB": 0.0, "atoms_near": "N 1.76 0.64 0.82; N -1.96 -0.63 -0.27; N 0.74 -2.09 -0.65; Ta -2.03 1.49 -0.25; N -0.18 -0.88 2.58; Ta 1.15 0.56 2.76; Ta 0.91 1.31 -2.71; Ta -1.93 -1.22 -2.21; N -0.93 0.30 -3.03; Ta 2.20 -1.80 -1.76; N 1.83 2.50 -1.27"}, "at_the_top": {"neighbours": {"N": {"count": 3, "shortest_Å": 1.99, "mean_Å": 2.0}, "Ta": {"count": 4, "shortest_Å": 2.75, "mean_Å": 3.13}}, "charge_e": 0.74, "volume_Å³": 19.2, "moment_μB": 0.0}, "moving_most_across_the_top": "the guest", "at_the_end": {"neighbours": {"N": {"count": 5, "shortest_Å": 1.96, "mean_Å": 2.09}, "Ta": {"count": 5, "shortest_Å": 2.75, "mean_Å": 2.99}}, "charge_e": 0.77, "volume_Å³": 15.8, "moment_μB": 0.0}, "jump_Å": 2.39, "neighbours_left_behind": 5, "other_atoms_that_moved_over_1_Å": [], "band": [[0.0, 0.0], [0.0, 0.02], [0.0, 0.06], [0.3, 0.18], [0.5, 0.5], [0.8, 1.06], [1.0, 1.53], [1.4, 1.68], [1.8, 1.39], [2.2, 0.93], [2.4, 0.67]], "other_bands'_tops_eV": ["1.68"], "moved_with_spin": false, "rise_in_the_cell's_pressure_from_start_to_top_GPa": 0.65, "estimated_change_at_a_relaxed_volume_eV": {"barrier": 0.0}}}, {"hop": 3, "cell": 3, "between_sites_of": "Ta", "doubts": ["Some of these results are doubtful; see the notes after them."], "barrier_eV": {"PBEsol": 1.27, "RPBE": 1.49}, "end_over_start_eV": {"PBEsol": 0.67, "RPBE": 0.9}, "substitution_energy_eV": {"r²SCAN": 3.05, "PBEsol": 3.16, "RPBE": 2.86}, "binding_to_the_vacancy_eV": {"PBEsol": -0.35, "RPBE": -0.3}, "activation_over_the_host's_own_atom_eV": {"PBEsol": 0.94, "RPBE": 0.99}, "barrier_of_the_host's_own_atom_eV": {"r²SCAN": 0.69, "PBEsol": 0.67, "RPBE": 0.8}, "vacancy's_formation_energy_with_no_guest_eV": {"r²SCAN": 1.89, "PBEsol": 2.37, "RPBE": 1.44}, "log10_of_the_hop's_rate_per_s": {"100 °C": {"r²SCAN": -8.0, "PBEsol": -4.3, "RPBE": -7.2, "spread": 3.7}, "400 °C": {"r²SCAN": 1.6, "PBEsol": 3.6, "RPBE": 2.0, "spread": 2.0}}, "in_r²SCAN": {"with_no_vacancy": {"distance_from_the_site_Å": 0.4, "neighbours": {"N": {"count": 4, "shortest_Å": 2.01, "mean_Å": 2.2}, "Ta": {"count": 6, "shortest_Å": 2.52, "mean_Å": 2.88}}, "charge_e": 0.06, "volume_Å³": 17.6, "moment_μB": 0.0}, "at_the_start": {"neighbours": {"N": {"count": 4, "shortest_Å": 1.96, "mean_Å": 2.13}, "Ta": {"count": 7, "shortest_Å": 2.55, "mean_Å": 3.1}}, "charge_e": 0.4, "volume_Å³": 17.8, "moment_μB": 0.0}, "at_the_top": {"neighbours": {"N": {"count": 4, "shortest_Å": 2.0, "mean_Å": 2.05}, "Ta": {"count": 6, "shortest_Å": 2.88, "mean_Å": 3.12}}, "charge_e": 0.73, "volume_Å³": 18.0, "moment_μB": 0.0, "atoms_near": "N 1.38 1.35 0.50; N 0.74 0.36 -1.87; N -1.17 0.87 1.46; N 0.02 -1.32 1.61; N 2.12 -1.84 -0.67; Ta 0.89 -1.60 -2.23; Ta 0.90 2.66 -0.91; Ta -1.09 0.66 -2.77; Ta 0.11 2.36 1.96; N -2.53 1.24 -1.44; Ta -0.59 -0.30 3.15; N -2.14 -2.65 0.16; N -0.67 3.41 0.29; Ta -0.85 -3.03 1.62"}, "moving_most_across_the_top": "the guest", "at_the_end": {"neighbours": {"N": {"count": 5, "shortest_Å": 1.93, "mean_Å": 2.07}, "Ta": {"count": 5, "shortest_Å": 2.85, "mean_Å": 3.09}}, "charge_e": 1.04, "volume_Å³": 16.4, "moment_μB": 0.0}, "jump_Å": 1.83, "neighbours_left_behind": 6, "other_atoms_that_moved_over_1_Å": [], "band": [[0.0, 0.0], [0.6, 0.56], [1.1, 0.74], [1.5, 0.82], [1.6, 1.47], [1.9, 0.92], [1.8, 0.85]], "moved_with_spin": false, "rise_in_the_cell's_pressure_from_start_to_top_GPa": -0.23, "estimated_change_at_a_relaxed_volume_eV": {"barrier": -0.01}}, "notes_on_the_results": {"doubts": ["At the start, a host atom lies over 1 Å from its place in the hop of the host's own atom.", "At the end, a host atom lies over 1 Å from its place in the hop of the host's own atom."]}}, {"hop": 4, "cell": 3, "between_sites_of": "Ta", "no_binding": "The guest's places with and without the vacancy are 1.0 Å apart, so the difference between two sites might count as binding.", "barrier_eV": {"r²SCAN": 0.75, "PBEsol": 0.81, "RPBE": 0.58}, "end_over_start_eV": {"r²SCAN": -0.24, "PBEsol": -0.14, "RPBE": -0.23}, "substitution_energy_eV": {"r²SCAN": 1.77, "PBEsol": 2.08, "RPBE": 1.65}, "barrier_of_the_host's_own_atom_eV": {"r²SCAN": 1.38, "PBEsol": 1.4, "RPBE": 1.28}, "vacancy's_formation_energy_with_no_guest_eV": {"r²SCAN": 1.38, "PBEsol": 1.85, "RPBE": 1.02}, "log10_of_the_hop's_rate_per_s": {"100 °C": {"r²SCAN": 2.8, "PBEsol": 2.0, "RPBE": 5.1, "spread": 3.1}, "400 °C": {"r²SCAN": 7.5, "PBEsol": 7.1, "RPBE": 8.8, "spread": 1.7}}, "in_r²SCAN": {"with_no_vacancy": {"distance_from_the_site_Å": 0.8, "neighbours": {"N": {"count": 3, "shortest_Å": 2.04, "mean_Å": 2.18}, "Ta": {"count": 5, "shortest_Å": 2.47, "mean_Å": 2.9}}, "charge_e": -0.09, "volume_Å³": 20.5, "moment_μB": 0.0}, "at_the_start": {"neighbours": {"N": {"count": 4, "shortest_Å": 1.96, "mean_Å": 2.13}, "Ta": {"count": 6, "shortest_Å": 2.77, "mean_Å": 2.94}}, "charge_e": 0.39, "volume_Å³": 16.9, "moment_μB": 0.0}, "at_the_top": {"neighbours": {"N": {"count": 3, "shortest_Å": 2.11, "mean_Å": 2.15}, "Ta": {"count": 6, "shortest_Å": 2.54, "mean_Å": 2.95}}, "charge_e": 0.11, "volume_Å³": 18.3, "moment_μB": 0.0, "atoms_near": "N 1.82 0.32 1.02; N -0.35 -1.17 1.79; N 0.62 -0.03 -2.09; Ta -1.49 -2.04 0.26; N -2.41 0.82 -0.71; Ta -1.38 0.10 -2.37; N 1.46 2.27 -0.62; Ta 2.52 0.56 -1.11; N 0.13 -2.68 -0.82; N -0.83 1.24 2.63; Ta -2.26 1.68 1.10; Ta 1.01 0.41 3.02; Ta 1.28 -2.12 -2.31; N -2.70 -1.71 -1.38; N 2.90 -1.44 -1.37"}, "moving_most_across_the_top": "the guest", "at_the_end": {"neighbours": {"N": {"count": 4, "shortest_Å": 2.02, "mean_Å": 2.09}, "Ta": {"count": 6, "shortest_Å": 2.61, "mean_Å": 2.98}}, "charge_e": 0.57, "volume_Å³": 16.7, "moment_μB": 0.0}, "jump_Å": 2.24, "neighbours_left_behind": 5, "other_atoms_that_moved_over_1_Å": [], "band": [[0.0, 0.0], [0.1, 0.14], [0.5, 0.78], [1.0, 0.78], [1.3, 0.27], [1.4, 0.24], [2.1, -0.21], [2.2, -0.26]], "band's_warnings": ["neb_end_point"], "moved_with_spin": false, "rise_in_the_cell's_pressure_from_start_to_top_GPa": 0.96, "estimated_change_at_a_relaxed_volume_eV": {"barrier": 0.0}}}], "run_times": ["r²SCAN relaxations and elastic bands in our DFT code, for a hop into a vacancy, 8 runs (116 atoms): 47 to 215 s each on one H200.", "searches for lower electronic states, and single points in r²SCAN, PBEsol and RPBE, in our DFT code, 16 runs (116 to 117 atoms): 44 to 179 s each on one H200.", "a search for paths on the learned potential PET-MAD-S 1.6, 4 runs (116 atoms): 837 to 1,341 s each on 4 vCPUs (AMD EPYC).", "r²SCAN relaxations in our DFT code, of a guest on the host's site, 4 runs (117 atoms): 408 to 456 s each on 8 vCPUs (AMD EPYC, Intel Xeon).", "r²SCAN relaxation of an element's crystal in our DFT code, 2 runs (1 atoms): 9 to 21 s each on 8 vCPUs (AMD EPYC).", "PBEsol relaxation of an element's crystal in our DFT code, 2 runs (1 atoms): 7 to 16 s each on 8 vCPUs (AMD EPYC).", "RPBE relaxation of an element's crystal in our DFT code, 2 runs (1 atoms): 7 to 20 s each on 8 vCPUs (AMD EPYC)."]}